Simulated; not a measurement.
{"formula": "C14H18Cl2N2O2", "space_group": "P-1", "property": "spin–orbit splittings at the band edges", "method": {"name": "r²SCAN with spin–orbit coupling", "program": "dft", "known_error": "In our tests on 11 semiconductors with no atom heavier than tellurium, r²SCAN's split-off energies were typically 5% under the measured ones (in Carrier and Wei, arXiv:cond-mat/0403409), while its gaps are usually too narrow, and its spin splittings have had only one test against measurement (Sakano et al., arXiv:1205.3005)."}, "notes": ["The bands, and so the gap, were made self-consistent with spin–orbit coupling, with no atom moved.", "The crystal has an inversion, which with time reversal keeps every level twofold, so no band's spins are split.", "Coordinates of k are in the reciprocal axes of the conventional cell.", "The remaining notes are on the crystal's structure and ground state.", "In a crystal of molecules, the gap in r²SCAN+rVV10 was typically 35 to 45% narrower than by G₀W₀ in our tests."], "structure": {"cell": {"a": 5.084, "b": 6.743, "c": 10.247, "alpha": 99.83, "beta": 92.8, "gamma": 91.17}, "sites": [["C", "2i", 0.0018, 0.3397, 0.0707], ["C", "2i", 0.1365, 0.9527, 0.2888], ["C", "2i", 0.1914, 0.5152, 0.9109], ["C", "2i", 0.1943, 0.3555, 0.9801], ["C", "2i", 0.2029, 0.0931, 0.1947], ["C", "2i", 0.2325, 0.6221, 0.3622], ["C", "2i", 0.3089, 0.7697, 0.2743], ["H", "2i", 0.0221, 0.585, 0.3538], ["H", "2i", 0.0717, 0.0934, 0.7247], ["H", "2i", 0.1658, 0.0396, 0.3893], ["H", "2i", 0.1888, 0.8499, 0.8249], ["H", "2i", 0.2906, 0.6896, 0.1718], ["H", "2i", 0.3414, 0.5296, 0.8413], ["H", "2i", 0.3438, 0.2434, 0.964], ["H", "2i", 0.3423, 0.4842, 0.3435], ["H", "2i", 0.5155, 0.8172, 0.2955], ["O", "2i", 0.432, 0.1271, 0.1688], ["N", "2i", 0.0073, 0.8169, 0.8546], ["Cl", "2i", 0.3073, 0.7254, 0.5355]], "relaxed_in": "r²SCAN+rVV10", "starting_structure": "a measured one from the Crystallography Open Database"}, "values": {"r²SCAN_gap_without_the_coupling_eV": 3.54, "r²SCAN_gap_with_the_coupling_eV": 3.54, "valence_top_at": "Γ", "conduction_bottom_at": "near k = (0.49, 0, −0.53)", "valence_spin_splitting_meV": 0, "valence_spin_splitting_coefficient_α_eV_Å": 0, "conduction_spin_splitting_meV": 0, "conduction_spin_splitting_coefficient_α_eV_Å": 0}, "ground_state": {"method": "r²SCAN+rVV10", "program": "dft", "energy_above_hull_meV_per_atom": 190, "magnetic_order": "none"}, "notes_on_the_results": {"notes": ["Without the coupling, neither edge is a threefold level that lies clear of the other bands, so no split-off energy is given.", "The remaining notes are on the crystal's structure and ground state.", "Its volume ends 6% smaller than in the measured structure from which it began. The calculation leaves out thermal and zero-point expansion."]}, "run_times": {"this_property": ["r²SCAN single point, 2 runs (38 atoms): 7 s (32 k-points) and 17 s (120 k-points) on 16 vCPUs (AMD EPYC).", "r²SCAN single point with band energies, 2 runs (38 atoms, 32 k-points): 7 s (bands at 30 k-points) and 13 s (bands at 107 k-points) on 16 vCPUs.", "r²SCAN+SOC single point with band energies (38 atoms, 32 k-points, with a search for the band edges over many further k-points): 18 s on 16 vCPUs (AMD EPYC).", "Together these used 17 vCPU-minutes."]}}